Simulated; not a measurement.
{"formula": "Cs4MnSbCl12", "space_group": "P4/mmm", "property": "effective masses", "method": {"name": "r²SCAN+U+rVV10 without spin–orbit coupling or phonons, as the bare bands' conductivity masses, averaged over each edge's carriers at 300 K", "program": "The DFT code and BoltzTraP2 26.3.1"}, "notes": ["A carrier's mass is the harmonic mean over directions.", "The distance to the next band is the least at one k-point, among the states within 0.1 eV of the edge.", "The moments are held in their order, which a real crystal may have lost at 300 K. Another order, even of nearly the same energy, can halve or double a heavy mass.", "Values are capped at 50 mₑ. A heavier mass is only rough, and the interpolation's noise can make it far too light.", "The calculated cell is nearly 8 copies of a smaller one. That folds the bands, so the next band can be the same one, brought from another wavevector.", "These masses can depend strongly on the U, and with the same U two codes differed by a quarter in one of our tests. Real carriers in such a crystal may hop as small polarons, which are left out.", "The remaining notes are on the crystal's structure and ground state.", "In our tests on five chlorides and bromides, the gap in r²SCAN with a U was up to 1.5 eV too narrow.", "r²SCAN+U+rVV10 can choose the wrong magnetic order, or give one to a crystal that really has none."], "caution": "Some of these results are doubtful; see the notes after them.", "values": {"electron_mass_mₑ": 1.6, "electron_masses_by_direction_mₑ": {"in the ab plane": 1.3, "along c": 2.9}, "electron_density_of_states_mass_mₑ": 1.4, "effective_density_of_conduction_states_at_300_K_per_cm3": 4.1e+19, "distance_to_the_next_conduction_band_of_its_spin_eV": 0.27, "hole_mass_mₑ": 9.8, "hole_masses_by_direction_mₑ": {"in the ab plane": 6.9, "along c": "over 50"}, "hole_density_of_states_mass_mₑ": 6.2, "effective_density_of_valence_states_at_300_K_per_cm3": 3.8e+20, "distance_to_the_next_valence_band_of_its_spin_eV": 0.76}, "structure": {"cell": {"a": 7.315, "c": 9.98}, "sites": [["Cs", "4i", 0, 0.5, 0.2269], ["Mn", "1a", 0, 0, 0], ["Sb", "1d", 0.5, 0.5, 0.5], ["Cl", "2g", 0, 0, 0.2312], ["Cl", "2h", 0.5, 0.5, 0.2609], ["Cl", "4j", 0.238, 0.238, 0], ["Cl", "4k", 0.2669, 0.2669, 0.5]], "relaxed_in": "r²SCAN+U+rVV10 (U = 1.7 eV on Mn)", "starting_structure": "a guess, made by putting other elements into another crystal's structure, and relaxing or resizing it with learned potentials"}, "ground_state": {"method": "r²SCAN+U+rVV10", "program": "dft", "energy_above_hull_meV_per_atom": 0, "magnetic_order": "antiferromagnetic"}, "notes_on_the_results": {"notes": ["Holes: 6.93 mₑ in the ab plane and 59 along c, with a harmonic mean of 9.81. Their density-of-states mass, with all bands and valleys, is 6.16 mₑ. At the edge's own wavevector, the next band of its spin lies 1.03 eV lower. Among the states within 0.1 eV of the edge, that vertical distance falls to about 0.76 eV.", "The gap of these bands, 0.12 eV, is well under HSE06's, 0.91, but HSE06 can overstate the gaps of such compounds, so either may be the nearer.", "The real crystal may be a metal, without these band edges.", "The remaining notes are on the crystal's structure and ground state.", "The spins lie 7.3 Å or more apart and hardly couple, so they would be paramagnetic at all but the lowest temperatures.", "The ground state's band edges weren't searched for again with spin–orbit coupling, so its gap with that may be too wide."], "on_the_method": {"known_error": "We have no test on magnets or on bands as narrow as its holes', whose masses depend strongly on the functional and the U, and whose real carriers often hop as small polarons."}}, "run_times": {"this_property": ["r²SCAN+U+rVV10 single point with band energies, 5 runs (36 atoms, 200 k-points, spin-polarised): from 1.8 min (bands at 12 k-points) to 5.7 min (bands at 320 k-points) on 16 vCPUs, summing to 18 min.", "BoltzTraP2, band interpolation and Boltzmann transport (36 atoms, 8 bands, 133 irreducible k-points): 2 s on 4 vCPUs (AMD EPYC).", "Together these used 4.7 vCPU-hours."]}}